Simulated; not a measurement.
{"formula": "Co8Ir", "space_group": "I4/mmm", "property": "phonon spectrum", "method": {"name": "harmonic phonons by finite displacements in r²SCAN", "program": "The DFT code for the forces and phonopy 4.13 for the interpolation, with our own scripts for the force constants and sums", "known_error": "In our tests on crystals that r²SCAN makes magnetic metals, the highest optical frequency at Γ, without any longitudinal shift, was typically 4% from the measured one and at worst 19% (12 crystals), but it gave a stable ferromagnet (hcp Co) a large imaginary mode in two programs."}, "notes": ["The force constants are from frozen waves at 8 distinct wavevectors, on a superlattice that is at least 15 Å across.", "The k-mesh stands for a supercell 45 Å across, and not the 48 or more that we aim at in a metal, to keep within our limits on one calculation's memory and time.", "The electrons are smeared by 0.15 eV, which weakens any anomaly that comes from the Fermi surface.", "The sums over the modes are given whether or not the crystal survives to each temperature, and leave out anharmonicity, thermal expansion, the electrons' part and the spins' part.", "The k-points can move a metal's low modes far: in our tests a denser mesh raised one by half in one metal, and made a large imaginary one real in another.", "An instability that the Fermi surface causes between the calculated wavevectors could be missed, as could a weak one to a uniform strain.", "The Debye temperature is that of a Debye spectrum with the same mean frequency, and can lie far from the usual one, which rests on the sound waves.", "The dispersion's lines are in the reciprocal axes of the conventional cell, and run from Γ up to the wave that doubles the primitive cell. A point with * is interpolated, which is least sure for the lowest branches, and can make a real mode imaginary.", "Wavevectors q are in the reciprocal axes of the conventional cell. After ≡ comes the shortest equivalent one.", "The values leave out spin–orbit coupling.", "The remaining notes are on the crystal's structure and ground state.", "r²SCAN puts the magnetic metals Cr, Fe and Co too low in energy beside many of their compounds, so one that has been made can seem unstable, most of all where that element is among its competing phases.", "The magnetic orders were compared without spin–orbit coupling, which is strong on Ir, and can change which is lowest.", "r²SCAN can give a metal moments that are too large, or that the real one lacks, and can choose the wrong order."], "structure": {"cell": {"a": 7.567, "c": 3.575}, "sites": [["Co", "8h", 0.3299, 0.3299, 0], ["Co", "8i", 0.3372, 0, 0], ["Ir", "2a", 0, 0, 0]], "relaxed_in": "r²SCAN", "starting_structure": "a calculated one from the Alexandria database"}, "values": {"has_imaginary_modes": false, "highest_frequency_cm-1": 288, "optical_frequencies_at_gamma_cm-1": [139, 139, 140, 164, 180, 186, 188, 188, 192, 192, 193, 199, 211, 211, 224, 239, 242, 250, 250, 258, 258, 263, 267, 279], "frequencies_at_zone_boundary_cm-1": {"q = (0, 0, 1) ≡ (1, 0, 0)": [85, 85, 101, 119, 127, 148, 172, 172, 173, 173, 204, 210, 210, 210, 214, 214, 221, 221, 224, 228, 231, 246, 250, 250, 253, 253, 276], "q = (1/2, 1/2, 0)": [96, 97, 119, 121, 121, 152, 161, 168, 171, 174, 181, 201, 202, 203, 213, 214, 220, 220, 222, 230, 232, 239, 242, 251, 256, 261, 264], "q = (1/2, 0, 1/2)": [98, 102, 117, 138, 142, 149, 153, 157, 163, 172, 182, 186, 187, 192, 201, 202, 220, 222, 226, 249, 251, 252, 259, 264, 271, 275, 279]}, "dispersion_cm-1": {"(ζ, 0, 0)": {"ζ = 0": [0, 0, 0, 139, 139, 140, 164, 180, 186, 188, 188, 192, 192, 193, 199, 211, 211, 224, 239, 242, 250, 250, 258, 258, 263, 267, 279], "ζ = 1/2*": [46, 79, 110, 127, 138, 143, 156, 168, 179, 182, 187, 200, 200, 203, 211, 216, 217, 220, 228, 230, 245, 248, 248, 251, 253, 262, 272], "ζ = 1": [85, 85, 101, 119, 127, 148, 172, 172, 173, 173, 204, 210, 210, 210, 214, 214, 221, 221, 224, 228, 231, 246, 250, 250, 253, 253, 276]}, "(ζ, ζ, 0)": {"ζ = 0": [0, 0, 0, 139, 139, 140, 164, 180, 186, 188, 188, 192, 192, 193, 199, 211, 211, 224, 239, 242, 250, 250, 258, 258, 263, 267, 279], "ζ = 1/4*": [56, 56, 76, 135, 137, 140, 167, 170, 179, 186, 193, 193, 194, 199, 200, 212, 218, 221, 231, 245, 245, 247, 248, 253, 254, 266, 271], "ζ = 1/2": [96, 97, 119, 121, 121, 152, 161, 168, 171, 174, 181, 201, 202, 203, 213, 214, 220, 220, 222, 230, 232, 239, 242, 251, 256, 261, 264]}, "(0, 0, ζ)": {"ζ = 0": [0, 0, 0, 139, 139, 140, 164, 180, 186, 188, 188, 192, 192, 193, 199, 211, 211, 224, 239, 242, 250, 250, 258, 258, 263, 267, 279], "ζ = 1/2*": [102, 102, 108, 126, 147, 153, 154, 154, 160, 160, 179, 179, 181, 196, 211, 222, 223, 223, 227, 247, 247, 262, 262, 266, 266, 270, 285], "ζ = 1": [85, 85, 101, 119, 127, 148, 172, 172, 173, 173, 204, 210, 210, 210, 214, 214, 221, 221, 224, 228, 231, 246, 250, 250, 253, 253, 276]}}, "density_of_states": {"bin_width_cm-1": 20, "percent_of_modes": [0, 0, 1, 1, 4, 5, 6, 9, 11, 13, 14, 10, 14, 11, 0]}, "mean_frequency_cm-1": 195, "mean_frequency_by_element_cm-1": {"Co": 203, "Ir": 131}, "debye_temperature_of_the_mean_frequency_K": 374, "widest_gap_cm-1": 0, "zero_point_energy_meV_per_atom": 36.3, "vibrational_free_energy_meV_per_atom": {"50 K": 36, "100 K": 34, "200 K": 19, "298 K": -6, "600 K": -124, "1000 K": -341}, "vibrational_entropy_J_per_K_mol_atoms": {"50 K": 1.5, "100 K": 7.5, "200 K": 19.8, "298 K": 28.7, "600 K": 45.4, "1000 K": 58.0}, "isochoric_heat_capacity_J_per_K_mol_atoms": {"50 K": 4.2, "100 K": 13.6, "200 K": 21.1, "298 K": 23.1, "600 K": 24.5, "1000 K": 24.8}, "isochoric_specific_heat_at_298_K_J_per_g_K": 0.313, "mean_on_site_force_constant_N_per_m": {"Co": 151, "Ir": 226}, "rms_displacement_along_one_axis_at_298_K_Å": {"Co": 0.067, "Ir": 0.06}, "rms_displacement_along_one_axis_at_0_K_Å": {"Co": 0.039, "Ir": 0.028}, "rms_displacement_by_axis_at_298_K_Å": {"Co": {"c": 0.067, "perpendicular to c": 0.067}, "Ir": {"c": 0.06, "perpendicular to c": 0.06}}}, "ground_state": {"method": "r²SCAN", "program": "dft", "energy_above_hull_meV_per_atom": 14, "magnetic_order": "ferromagnetic"}, "notes_on_the_results": {"notes": ["The zone's boundary is listed only where a wave doubles the cell. The softest mode there has 58% of its kinetic energy on Ir and 42% on Co, and moves the atoms mostly perpendicular to c. Ir moves furthest.", "The spectrum has no gap wider than 6 cm⁻¹.", "The forces are those of its calculated ferromagnetic order at 0 K."]}, "run_times": {"this_property": ["r²SCAN single point (9 atoms, 648 k-points, spin-polarised): 47 s on 4 vCPUs (Intel Xeon).", "r²SCAN single point, 44 runs (spin-polarised): from 63 s (9 atoms, 648 k-points) to 39 min (54 atoms, 108 k-points) on 16 vCPUs (Intel Xeon), summing to 9.3 h.", "phonopy, phonon spectrum and thermal properties from given force constants (9 atoms): 2 s on 4 vCPUs (AMD EPYC).", "phonopy, phonon density of states from given force constants (9 atoms): 1 s on 4 vCPUs (AMD EPYC).", "phonopy, phonon dispersion from given force constants (9 atoms): 2 s on 4 vCPUs (AMD EPYC).", "Together these used 149 vCPU-hours."]}}